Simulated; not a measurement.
{"formula": "YNi4B2", "space_group": "P4_2/mnm", "property": "Bader charges", "method": {"name": "r²SCAN, with Bader's analysis of the density", "program": "our DFT code", "known_error": "In our tests on over 100 crystals, our DFT code's and VASP's mean charges of an element differed by 0.01 e in the median, and by about 0.3 e at most, in perchlorates, where our DFT code's match a calculation with all the electrons."}, "notes": ["A Bader charge is not an oxidation state: in a salt it's usually smaller, and in an alloy it also counts how the atoms share the space.", "Our own script averages the atoms' charges, and gives any maximum of the density on a bond between two like atoms of a non-metal or metalloid to those atoms.", "Electrons between the atoms, as in an electride, count as an atom's unless the density has a maximum there."], "structure": {"cell": {"a": 6.832, "c": 3.28}, "sites": [["Y", "2a", 0, 0, 0], ["Ni", "8i", 0.1678, 0.5848, 0], ["B", "4f", 0.2737, 0.2737, 0]], "relaxed_in": "r²SCAN", "starting_structure": "a calculated one from the Alexandria database"}, "values": {"mean_charges_e": {"Y": 1.72, "Ni": -0.15, "B": -0.55}, "mean_basin_volumes_Å3": {"Y": 12.6, "Ni": 11.2, "B": 9.6}}, "ground_state": {"method": "r²SCAN", "program": "our DFT code", "energy_above_hull_meV_per_atom": 83, "magnetic_order": "none"}, "run_times": {"this_property": ["Our DFT code, r²SCAN single point with Bader charges (14 atoms, 550 k-points): 43 s on 4 vCPUs (Intel Xeon)."]}}